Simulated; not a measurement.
{"formula": "PtSe2", "space_group": "R-3m", "property": "Seebeck coefficient against doping and temperature", "of": {"carriers": "electrons"}, "method": {"name": "Boltzmann equation at a constant relaxation time, on HSE06's bands with spin–orbit coupling, as our own script fitted them to its levels and r²SCAN's", "program": "The DFT code and BoltzTraP2 26.3.1", "known_error": "In our tests on 16 doped crystals with gaps under 1 eV in r²SCAN, it missed 66 measured coefficients by 20 μV/K in the median, and nine in ten by under 70."}, "notes": ["BoltzTraP2 interpolated the bands from 505 k-points that symmetry leaves distinct, and misses further points near the edges by about 1 meV.", "Each mass is that of one parabolic band with as many electrons and the same conductivity or Seebeck coefficient. Those are of the electrons alone, and count the undoped crystal's own among them.", "The values without an axis are for grains of all orientations side by side.", "While one sign of carrier conducts, the coefficient depends on how the relaxation time changes with energy, and not on its length. The second set of values has scattering in proportion to the density of states, which in doped crystals missed measurements by more, nearly always falling short, and sometimes had the wrong sign.", "Doping only moves the Fermi level in the static crystal's bands, which is crude at 10²¹ per cm³. Phonon drag and polarons are left out, and whether the crystal can be so doped or so heated isn't calculated."], "caution": "Some of these results are doubtful; see the notes after them.", "structure": {"cell": {"a": 3.692, "c": 17.276}, "sites": [["Pt", "3a", 0, 0, 0], ["Se", "6c", 0, 0, 0.2568]], "relaxed_in": "r²SCAN+rVV10", "starting_structure": "a calculated one from the Open Quantum Materials Database"}, "values": {"net_doping_per_cm3": [1e+18, 1e+19, 1e+20, 1e+21], "seebeck_coefficient_microvolt_per_K": {"300 K": [-566, -369, -187, -58], "600 K": [-656, -468, -275, -108], "900 K": [-340, -493, -326, -147]}, "seebeck_coefficient_with_scattering_by_density_of_states_microvolt_per_K": {"300 K": [-497, -302, -132, -33], "600 K": [-589, -404, -215, -65], "900 K": [-192, -417, -265, -95]}, "seebeck_coefficient_by_axis_microvolt_per_K": {"a": {"300 K": [-566, -369, -187, -59], "600 K": [-660, -468, -275, -109], "900 K": [-391, -499, -328, -148]}, "c": {"300 K": [-566, -370, -188, -58], "600 K": [-649, -468, -274, -106], "900 K": [-240, -478, -324, -143]}}, "conductivity_over_relaxation_time_1e18_per_ohm_m_s": {"300 K": [0.071, 0.71, 7.1, 70], "600 K": [0.072, 0.7, 7.0, 68], "900 K": [0.25, 0.72, 6.8, 64]}, "conductivity_over_relaxation_time_by_axis_1e18_per_ohm_m_s": {"a": {"300 K": [0.074, 0.74, 7.4, 73], "600 K": [0.075, 0.74, 7.4, 71], "900 K": [0.24, 0.76, 7.1, 67]}, "c": {"300 K": [0.064, 0.64, 6.5, 63], "600 K": [0.065, 0.64, 6.4, 61], "900 K": [0.25, 0.66, 6.1, 57]}}, "undoped_seebeck_coefficient_microvolt_per_K": {"600 K": -326, "900 K": -247}, "undoped_seebeck_coefficient_with_scattering_by_density_of_states_microvolt_per_K": {"600 K": -176, "900 K": -90}, "undoped_seebeck_coefficient_by_axis_microvolt_per_K": {"a": {"600 K": -463, "900 K": -310}, "c": {"600 K": -103, "900 K": -133}}, "undoped_conductivity_over_relaxation_time_1e18_per_ohm_m_s": {"600 K": 0.011, "900 K": 0.22}, "undoped_conductivity_over_relaxation_time_by_axis_1e18_per_ohm_m_s": {"a": {"600 K": 0.01, "900 K": 0.22}, "c": {"600 K": 0.013, "900 K": 0.24}}, "undoped_carriers_of_each_sign_per_cm3": {"600 K": 1.1e+17, "900 K": 2.2e+18}, "fermi_level_above_the_conduction_band_bottom_eV": {"300 K": [-0.1, -0.04, 0.03, 0.19], "600 K": [-0.26, -0.14, -0.01, 0.18], "900 K": [-0.37, -0.26, -0.08, 0.15]}, "conductivity_mass_in_electron_masses": {"300 K": [0.4, 0.4, 0.4, 0.4], "600 K": [0.4, 0.4, 0.4, 0.42], "900 K": [0.42, 0.42, 0.42, 0.44]}, "seebeck_mass_in_electron_masses": {"300 K": [1.8, 1.8, 1.9, 2.0], "600 K": [1.9, 1.9, 1.9, 2.0], "900 K": [1.9, 1.9, 2.0, 2.0]}, "highest_power_factor_over_relaxation_time_1e10_W_per_m_K2_s": {"300 K": 29, "600 K": 81, "900 K": 140}, "doping_at_that_power_factor_per_cm3": {"300 K": 3e+20, "600 K": 6e+20, "900 K": 1e+21}, "seebeck_coefficient_at_that_power_factor_microvolt_per_K": {"300 K": -118, "600 K": -137, "900 K": -147}, "gap_of_these_bands_eV": 0.76}, "ground_state": {"method": "r²SCAN+rVV10", "program": "dft", "energy_above_hull_meV_per_atom": 10, "magnetic_order": "none"}, "notes_on_the_results": {"notes": ["The bands are r²SCAN's, corrected by a fit to HSE06's own levels at 64 k-points. Near the edges the fit misses a point that is left out of it by about 2 meV, on average.", "The bands have a gap of 0.76 eV, against a gap of 0.47 eV in r²SCAN with spin–orbit coupling.", "Within 0.3 eV of their bottom, the conduction bands have minima at a point near k = (0.24, 0.24, 0) (6 valleys) and at a point near k = (0.26, 0, 0.96) (6 valleys, 0.04 eV higher). Here k is in the reciprocal axes of the conventional cell. Valleys with a barrier of under 15 meV between them count as one.", "The undoped crystal's own electrons and holes change the coefficient by 10 μV/K or more up to 10¹⁹ per cm³ at 900 K, and the second set's often at heavier doping and lower temperature too. Those values hang on the gap, and on giving electrons and holes the same relaxation time.", "The undoped values hang on the gap, and the coefficient above all on the assumption that electrons and holes have the same relaxation time. At 300 K the gap is too wide for the sums to give them.", "The highest power factor is sought among the dopings of 10¹⁷ to 10²¹ per cm³ that give the coefficient the carriers' own sign, and leave the Fermi level within 0.5 eV of the gap. At 900 K it is still rising at one of those limits.", "The remaining notes are on the crystal's structure and ground state.", "The crystal lies 10 meV per atom above another structure of this formula, a measured one (COD 1539198) in space group P-3m1.", "In r²SCAN+rVV10, a gap as narrow as this crystal's is often half the real one, or less."]}, "run_times": {"this_property": ["r²SCAN single point, 2 runs (3 atoms): 5 s (196 k-points) and 5 s (675 k-points) on 4 vCPUs (AMD EPYC).", "r²SCAN single point with band energies, 3 runs (3 atoms, 338 k-points): from 5 s (bands at 11 k-points) to 8 s (bands at 214 k-points) on 4 vCPUs (AMD EPYC), summing to 19 s.", "r²SCAN+SOC single point with band energies, 5 runs (3 atoms, 256 k-points): from 5 s (bands at 16 k-points) to 10 s (bands at 130 k-points) on 4 vCPUs (AMD EPYC), summing to 38 s.", "r²SCAN+SOC single point with band energies (3 atoms, 256 k-points, bands at 216 k-points): 14 s on 16 vCPUs (AMD EPYC).", "Gaussian-process model of a hybrid's correction to the bands, 3 runs: 1 to 2 s each on 4 vCPUs (AMD EPYC), summing to 5 s.", "HSE06+SOC single point with band energies, 2 runs (3 atoms, 108 k-points, light settings): 34 s (bands at 28 k-points) and 36 s (bands at 20 k-points) on 16 vCPUs (AMD EPYC).", "BoltzTraP2, band interpolation and Boltzmann transport (3 atoms, 5 bands, 505 irreducible k-points): 11 s on 4 vCPUs (AMD EPYC).", "BoltzTraP2, band interpolation and search for valleys (3 atoms, 5 bands, 505 irreducible k-points): 7 s on 4 vCPUs (AMD EPYC).", "Together these used 28 vCPU-minutes."]}}